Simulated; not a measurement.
{"formula": "BaCaSn", "space_group": "Pnma", "property": "core-level binding energy in X-ray photoemission", "of": {"line": "Ba 3d5/2"}, "method": {"name": "HSE06 without the valence electrons' spin–orbit coupling, with a core electron taken out of one atom in a supercell of 48 atoms, and the valence electrons relaxed (ΔSCF)", "program": "dft", "known_error": "In our tests without moments, this calculation in HSE06 put 15 measured lines of elements past Ti too low by 0.4 to 2.8 eV, and in our runs it put the 3d lines of Ba and Cs about 5 eV below estimates that add r²SCAN's shift to the metal's measured line, so only differences between one element's crystals should be set against measurements."}, "notes": ["The hole leaves the supercell charged. The DFT code adds 0.12 eV for its periodic images, with the electrons' permittivity of 13.7 to 15.0 that it gives in r²SCAN.", "Counted from the valence band's top, an energy tells as much of that top as of the atom's charge, and a spectrum that is counted from the Fermi level would lie higher.", "The energies are the calculation's own, with no measured line to set their scale. In the supercell, the DFT code's search for a lower state of the electrons was off. Satellites, vibrations and surfaces are left out."], "structure": {"cell": {"a": 8.898, "b": 5.318, "c": 9.674}, "sites": [["Ba", "4c", 0.0207, 0.25, 0.1818], ["Ca", "4c", 0.1441, 0.25, 0.5728], ["Sn", "4c", 0.2768, 0.25, 0.8929]], "relaxed_in": "r²SCAN", "starting_structure": "a calculated one from the Materials Project"}, "values": {"binding_energy_from_the_valence_band_top_eV": 776.07, "counted_from": "the valence band's top"}, "ground_state": {"method": "r²SCAN", "program": "dft", "energy_above_hull_meV_per_atom": 0, "magnetic_order": "none"}, "notes_on_the_results": {"notes": ["The same calculation in plain r²SCAN gives 779.05 eV. Part of that difference is the core's own, and alike in all of the element's crystals.", "The remaining notes are on the crystal's structure and ground state.", "At its size, the gap in r²SCAN is typically 20 to 40% too narrow, by our tests, and can be under half the real one."]}, "run_times": {"this_property": ["HSE06 single point (12 atoms, 36 k-points): 30 s on 16 vCPUs (AMD EPYC).", "r²SCAN DFPT permittivity and Born charges with their ground state (12 atoms, 72 k-points, 360-point k-mesh for the density and further k-points of its own for the field's response): 6.5 min on 16 vCPUs (AMD EPYC).", "pydefect, image-charge correction: 1 s on 4 vCPUs (AMD EPYC).", "HSE06 ΔSCF core-level binding energy from a ground state and a spin-polarised core-hole run (48 atoms, 9 k-points): 69 min on 32 vCPUs (Intel Xeon).", "r²SCAN single point (12 atoms, 36 k-points): 7 s on 4 vCPUs (AMD EPYC).", "r²SCAN ΔSCF core-level binding energy from a ground state and a spin-polarised core-hole run (48 atoms, 9 k-points): 6.4 min on 16 vCPUs (AMD EPYC).", "Together these used 40 vCPU-hours."]}}